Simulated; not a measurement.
{"material": "amorphous SiO₂/largely crystalline HfO₂ with an oxide layer of 50% Be and 50% Ga", "family": "dipole layers between amorphous silica and largely crystalline hafnia", "design": {"dopant": "Be", "codopant": "Ga", "share": 50}, "added_cations_1e14_per_cm2": {"Be": 3.63, "Ga": 3.63}, "method": "Learned potentials made this structure. NEP89 quenched the two films, and PET-MAD relaxed them, and then, with every mass set to 25 u, melted the middle of the stack at 5000 K, held it at 3200 K for 4.5 ps, cooled it to 1400 K in 9 ps and then to 100 K, and relaxed it. r²SCAN at 500 eV (PAW, Γ point, dipole correction) then relaxed it for up to 12 steps, towards 0.12 eV/Å. Atoms tagged 0 stayed where the potentials put them, and those tagged 2 moved as one body. The undoped stacks' and crystalline oxides' values were calculated beforehand in the DFT code, with the same PAW files. A threshold shift is the vacuum step of a blank, which is the same stack with a layer of HfO₂, less this stack's.", "check_against_measurements": "This method missed its check: for six elements, differences between mean shifts were 0.32 V off, where 0.25 was allowed and predicting no change gives 0.44. That supports a large change's direction, and not its size. The other quantities are unchecked. No measured shift was compared for Be. No measured shift was compared for Ga.", "limits": "There is no silicon channel, gate metal or fixed charge, and the layer was put at the interface by hand. The potentials have no explicit long-range electrostatics. PET-MAD's energies favour large dipoles more than r²SCAN's do, so it probably exaggerates differences between layers. The slab's free faces can set its gap. The melt's height is fixed by an assumed volume for each oxide, which the added thickness mostly repeats.", "note": "This is one small glass. Its step scatters from glass to glass by 0.6 to 1.2 V, depending on the layer, so only the mean of many is a prediction. A state's shares are as the DFT code divides it among the atoms, and another division would give other shares.", "zero_of_the_shifts": "The blank only adds HfO₂ to HfO₂, which should shift nothing, yet its vacuum step lies 0.26 ± 0.05 V from that of the stack with no layer, for an unknown cause. So the zero of these shifts is unsure by about that much, and those from the blank were mostly more negative than the measured ones.", "threshold_shift_of_all_cells_V": {"mean": 0.03, "standard_error": 0.076, "cells": 126, "mean_from_the_stack_with_no_layer": 0.293}, "r2SCAN": {"vacuum_step_hafnia_less_silica_eV": -0.302, "slab_gap_eV": 3.189, "highest_filled_state_shares": {"O": 0.95, "Si": 0.05, "Hf": 0.0, "Be": 0.0, "Ga": 0.0}, "lowest_empty_state_shares": {"O": 0.59, "Si": 0.38, "Hf": 0.0, "Be": 0.0, "Ga": 0.02}, "threshold_shift_V": -0.868, "largest_force_left_eV_per_angstrom": 0.079, "dopants": {"Be": {"effective_coordination_number": 3.36, "oxygen_bond_angstrom": 1.587, "share_of_its_oxygens_on_Si": 0.33, "share_of_its_oxygens_on_Hf": 0.83}, "Ga": {"effective_coordination_number": 4.03, "oxygen_bond_angstrom": 1.845, "share_of_its_oxygens_on_Si": 0.6, "share_of_its_oxygens_on_Hf": 0.4}}, "Si_O_Si_bridges": 39, "oxygens_on_one_Si": 16, "O_O_bonds": 0}, "structure_from_the_learned_potentials": {"cell_angstrom": [10.5, 10.5, 28.0], "elements": "O O O O O Si Si O O O O O O O Si O O Si O O O Si Si Si Si O O Si O O O Si O Si O O O O O O O Si O O O Si O Si O O Si Si O O Si O Si O O Si Si O O O Si O Si O O Si O Si Hf Hf Hf Hf Hf O O O O Hf O O Hf O Hf Hf Hf O O O O Hf O Hf O O O O O O O O O O O O O O O Hf Hf O Hf O Hf O O O Hf O Hf O O O O Hf O Hf O Hf Hf Hf O O O O O O O O O Hf Be O O O O O O Ga Be O O Ga Be Ga O Ga O Be", "tags": "111011110011111000011110100010110000011011011000010000010010110001100001212121212122212122111222111222212211211212212212111122111111212212212211111111111111111111", "positions_angstrom": [[6.885, 4.851, 16.932], [4.0, 1.191, 17.187], [2.218, 4.604, 9.995], [6.349, 4.383, 5.743], [6.367, 9.03, 9.202], [5.821, 6.599, 13.648], [3.057, 3.639, 10.998], [5.847, 6.579, 12.01], [3.03, 7.819, 6.095], [0.044, 4.913, 8.473], [4.335, 1.91, 12.382], [8.026, 1.888, 11.835], [9.829, 8.055, 13.726], [7.453, 4.571, 11.266], [4.06, 0.345, 12.265], [4.617, 9.996, 6.264], [5.6, 1.878, 5.749], [1.66, 4.864, 8.53], [2.139, 3.711, 7.497], [4.233, 4.408, 11.76], [7.128, 7.672, 13.9], [7.745, 3.046, 10.763], [4.863, 9.589, 9.365], [7.954, 4.515, 6.007], [7.091, 6.136, 11.045], [3.749, 8.804, 8.444], [10.024, 2.492, 7.429], [2.183, 3.877, 5.876], [6.399, 2.666, 9.956], [4.959, 3.397, 7.822], [5.009, 9.927, 13.168], [1.525, 3.371, 13.786], [3.728, 3.622, 5.447], [8.817, 10.15, 6.143], [9.662, 0.844, 5.412], [1.021, 2.878, 5.281], [1.15, 9.013, 8.442], [10.429, 0.503, 12.86], [6.754, 6.542, 9.489], [2.187, 6.271, 7.934], [8.447, 5.708, 15.144], [1.306, 0.344, 13.632], [5.723, 0.973, 8.222], [9.508, 9.964, 10.253], [4.416, 10.323, 10.663], [6.803, 7.678, 8.294], [1.872, 5.429, 5.468], [10.202, 9.527, 8.926], [5.679, 7.827, 7.125], [1.894, 3.322, 12.172], [5.149, 3.364, 6.195], [10.038, 2.383, 5.801], [9.385, 9.998, 7.644], [8.171, 4.303, 7.623], [5.798, 0.552, 6.64], [3.731, 2.51, 9.906], [9.48, 3.697, 8.371], [8.848, 3.365, 5.261], [9.196, 1.267, 17.172], [4.233, 8.568, 6.93], [8.515, 7.958, 12.904], [9.051, 3.102, 9.792], [7.244, 10.468, 6.26], [8.555, 5.945, 5.491], [9.135, 7.288, 6.21], [2.515, 0.013, 12.556], [5.119, 2.411, 9.068], [8.223, 7.359, 7.569], [0.26, 7.228, 6.388], [1.817, 6.752, 6.423], [8.934, 8.699, 5.408], [9.995, 5.172, 15.375], [1.041, 1.284, 22.303], [5.296, 4.772, 18.5], [3.635, 3.034, 21.218], [0.108, 8.28, 18.563], [8.884, 6.534, 21.195], [3.963, 3.008, 19.147], [2.519, 4.783, 20.922], [6.042, 5.028, 14.152], [7.764, 4.785, 20.91], [2.733, 2.809, 17.558], [5.006, 3.038, 22.691], [7.448, 10.029, 22.728], [6.3, 1.283, 22.314], [9.152, 9.943, 19.006], [3.636, 6.536, 21.215], [4.562, 3.56, 13.587], [8.882, 10.034, 21.194], [2.192, 3.032, 22.739], [9.615, 4.51, 16.911], [1.386, 8.518, 17.009], [4.172, 8.705, 16.863], [6.301, 4.784, 22.311], [10.25, 3.034, 22.67], [1.045, 4.782, 22.305], [1.669, 4.41, 16.976], [7.424, 10.417, 15.126], [3.091, 6.486, 16.438], [5.045, 1.29, 20.732], [5.046, 8.284, 20.731], [7.449, 6.534, 22.726], [2.191, 6.535, 22.732], [3.906, 9.974, 19.1], [7.765, 8.284, 20.907], [10.292, 1.288, 20.713], [6.416, 6.523, 18.712], [9.241, 3.11, 19.063], [10.293, 8.288, 20.715], [0.159, 4.12, 14.289], [1.484, 1.227, 17.134], [6.302, 8.282, 22.31], [7.926, 6.632, 17.275], [7.449, 3.035, 22.728], [1.044, 8.285, 22.302], [3.887, 6.569, 18.965], [3.634, 10.037, 21.214], [5.005, 10.037, 22.686], [0.435, 6.432, 15.578], [2.19, 10.035, 22.735], [2.637, 10.046, 17.449], [9.183, 6.552, 18.874], [5.343, 1.282, 18.654], [6.816, 8.272, 17.012], [10.251, 6.535, 22.669], [5.005, 6.536, 22.691], [1.261, 2.959, 19.009], [7.922, 10.043, 17.324], [1.27, 6.518, 18.694], [5.295, 8.297, 18.54], [4.163, 4.227, 16.912], [0.313, 4.718, 18.583], [8.882, 3.035, 21.195], [0.087, 1.232, 18.636], [2.517, 1.287, 20.92], [10.293, 4.783, 20.717], [1.211, 10.009, 18.987], [2.52, 8.288, 20.921], [5.043, 4.789, 20.732], [6.746, 1.346, 17.114], [10.249, 10.04, 22.668], [7.764, 1.284, 20.916], [9.333, 8.418, 16.827], [8.024, 3.025, 17.442], [2.663, 6.62, 17.936], [8.39, 6.963, 11.628], [4.664, 7.284, 14.46], [7.835, 3.128, 15.329], [6.454, 10.023, 18.784], [5.218, 2.215, 14.774], [1.61, 1.836, 14.293], [9.041, 0.365, 11.79], [3.968, 7.532, 15.813], [1.324, 9.735, 14.81], [2.828, 4.148, 14.513], [0.294, 8.261, 15.361], [7.255, 4.615, 15.247], [6.588, 9.542, 13.799], [6.465, 3.106, 18.809], [6.796, 1.639, 15.224], [7.937, 9.465, 12.449], [2.908, 5.005, 16.117]]}, "structure_after_r2SCAN": {"cell_angstrom": [10.5, 10.5, 28.0], "elements": "O O O O O Si Si O O O O O O O Si O O Si O O O Si Si Si Si O O Si O O O Si O Si O O O O O O O Si O O O Si O Si O O Si Si O O Si O Si O O Si Si O O O Si O Si O O Si O Si Hf Hf Hf Hf Hf O O O O Hf O O Hf O Hf Hf Hf O O O O Hf O Hf O O O O O O O O O O O O O O O Hf Hf O Hf O Hf O O O Hf O Hf O O O O Hf O Hf O Hf Hf Hf O O O O O O O O O Hf Be O O O O O O Ga Be O O Ga Be Ga O Ga O Be", "tags": "111011110011111000011110100010110000011011011000010000010010110001100001212121212122212122111222111222212211211212212212111122111111212212212211111111111111111111", "positions_angstrom": [[7.241, 4.589, 16.722], [4.423, 0.9, 16.973], [2.283, 4.578, 9.963], [6.349, 4.383, 5.743], [6.4, 9.017, 9.191], [6.063, 6.419, 13.534], [3.137, 3.571, 10.92], [5.967, 6.488, 11.911], [3.03, 7.819, 6.095], [0.044, 4.913, 8.473], [4.424, 1.765, 12.329], [8.055, 1.838, 11.832], [10.043, 7.912, 13.496], [7.554, 4.523, 11.192], [4.15, 0.203, 12.252], [4.617, 9.996, 6.264], [5.6, 1.878, 5.749], [1.66, 4.864, 8.53], [2.139, 3.711, 7.497], [4.366, 4.277, 11.662], [7.363, 7.483, 13.769], [7.796, 2.982, 10.74], [4.891, 9.556, 9.346], [7.954, 4.515, 6.007], [7.188, 6.076, 10.928], [3.749, 8.804, 8.444], [10.024, 2.492, 7.429], [2.183, 3.877, 5.876], [6.437, 2.635, 9.94], [4.959, 3.397, 7.822], [5.095, 9.792, 13.171], [1.769, 3.172, 13.664], [3.728, 3.622, 5.447], [8.817, 10.15, 6.143], [9.662, 0.844, 5.412], [1.021, 2.878, 5.281], [1.15, 9.013, 8.442], [10.526, 0.516, 12.809], [6.74, 6.483, 9.408], [2.187, 6.271, 7.934], [8.759, 5.518, 14.95], [1.418, 0.215, 13.525], [5.723, 0.973, 8.222], [9.507, 9.98, 10.238], [4.505, 10.247, 10.664], [6.803, 7.678, 8.294], [1.872, 5.429, 5.468], [10.202, 9.527, 8.926], [5.679, 7.827, 7.125], [2.003, 3.157, 12.043], [5.149, 3.364, 6.195], [10.038, 2.383, 5.801], [9.385, 9.998, 7.644], [8.171, 4.303, 7.623], [5.798, 0.552, 6.64], [3.754, 2.417, 9.852], [9.48, 3.697, 8.371], [8.848, 3.365, 5.261], [9.606, 1.002, 16.946], [4.233, 8.568, 6.93], [8.69, 7.862, 12.736], [9.093, 3.027, 9.765], [7.244, 10.468, 6.26], [8.555, 5.945, 5.491], [9.135, 7.288, 6.21], [2.596, -0.145, 12.433], [5.154, 2.391, 9.053], [8.223, 7.359, 7.569], [0.26, 7.228, 6.388], [1.817, 6.752, 6.423], [8.934, 8.699, 5.408], [10.301, 4.991, 15.17], [1.533, 0.986, 22.081], [5.713, 4.489, 18.27], [4.128, 2.736, 20.996], [0.555, 7.997, 18.345], [9.376, 6.236, 20.973], [4.416, 2.717, 18.912], [3.011, 4.485, 20.701], [6.34, 4.865, 14.005], [8.256, 4.487, 20.688], [3.143, 2.515, 17.344], [5.498, 2.74, 22.47], [7.94, 9.73, 22.506], [6.792, 0.985, 22.092], [9.614, 9.662, 18.767], [4.128, 6.238, 20.994], [4.843, 3.389, 13.45], [9.374, 9.736, 20.972], [2.685, 2.734, 22.518], [9.956, 4.379, 16.727], [1.802, 8.259, 16.774], [4.573, 8.408, 16.696], [6.793, 4.486, 22.09], [10.743, 2.736, 22.448], [1.537, 4.484, 22.083], [2.02, 4.097, 16.76], [7.696, 10.156, 14.952], [3.434, 6.187, 16.258], [5.538, 0.992, 20.511], [5.538, 7.986, 20.51], [7.942, 6.236, 22.504], [2.683, 6.236, 22.51], [4.382, 9.695, 18.893], [8.257, 7.986, 20.686], [10.785, 0.99, 20.492], [6.862, 6.234, 18.534], [9.702, 2.829, 18.821], [10.786, 7.99, 20.493], [0.396, 3.893, 14.123], [1.901, 0.926, 16.928], [6.794, 7.984, 22.088], [8.34, 6.34, 17.109], [7.941, 2.737, 22.506], [1.537, 7.987, 22.081], [4.337, 6.265, 18.742], [4.126, 9.739, 20.993], [5.497, 9.739, 22.465], [0.792, 6.219, 15.265], [2.682, 9.737, 22.514], [3.061, 9.762, 17.283], [9.634, 6.282, 18.685], [5.777, 1.012, 18.432], [7.231, 7.984, 16.811], [10.744, 6.237, 22.448], [5.497, 6.238, 22.47], [1.712, 2.665, 18.804], [8.337, 9.775, 17.102], [1.714, 6.23, 18.488], [5.751, 8.018, 18.334], [4.536, 3.95, 16.684], [0.744, 4.432, 18.377], [9.374, 2.737, 20.973], [0.516, 0.941, 18.408], [3.01, 0.988, 20.698], [10.785, 4.484, 20.495], [1.67, 9.719, 18.803], [3.012, 7.99, 20.7], [5.536, 4.491, 20.51], [7.163, 1.111, 16.901], [10.741, 9.742, 22.447], [8.256, 0.986, 20.695], [9.729, 8.125, 16.621], [8.443, 2.77, 17.235], [3.096, 6.318, 17.759], [8.505, 6.922, 11.417], [4.909, 7.145, 14.301], [8.224, 2.916, 15.12], [6.909, 9.758, 18.555], [5.632, 2.06, 14.56], [1.865, 1.656, 14.202], [9.093, 0.319, 11.809], [4.252, 7.28, 15.666], [1.436, 9.577, 14.65], [3.1, 3.932, 14.35], [0.57, 8.033, 15.136], [7.592, 4.395, 15.073], [6.676, 9.302, 13.737], [6.916, 2.845, 18.604], [7.189, 1.424, 15.019], [8.034, 9.358, 12.366], [3.247, 4.718, 15.929]]}, "run_times": ["melt and quench of 2 cells with the learned potential PET-MAD, 64 runs (162 atoms): 2,162 to 5,181 s each on 4 vCPUs (AMD EPYC, Intel Xeon).", "r²SCAN relaxation, 127 runs (162 atoms): 99 to 544 s each on 16 vCPUs (AMD EPYC, Intel Xeon).", "HSE06 single point, 4 runs (162 atoms): 390 to 727 s each on 16 vCPUs (AMD EPYC, Intel Xeon)."]}